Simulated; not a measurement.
{"property": "capture of carriers at a defect's level", "host": "4H-SiC", "formula": "SiC", "space_group": "P6_3mc", "defect": "W on a site of Si", "symbol": "W_Si", "level": "(+2/+1)", "lies_on": "the quasi-cubic site of Si", "series": ["Capture at the levels of W_Si in 4H-SiC", "Capture at the (+2/+1) level of W_Si in 4H-SiC, alone and with a neighbouring defect", "Capture at the (+2/+1) level of defects on a site of Si in 4H-SiC", "Capture at the (+2/+1) level of W on a group-IV site, in several hosts"], "method": "Every value is calculated by DFT, and not measured, in our plane-wave PAW DFT code. Each is under its method's name: the screened hybrid HSE06; DD-r²SCAN, which is r²SCAN with a share of 1/ε∞ = 0.151 of unscreened exact exchange; the middle-range hybrid HISS; or plain r²SCAN, whose gap is too narrow. The cell has 160 sites, on r²SCAN's lattice, with a shifted 2×2×2 k-mesh and smooth cutoffs centred on 390 eV (HSE06, DD-r²SCAN, HISS and r²SCAN). Each charge's start came from a search of many sites, shapes and spins in r²SCAN and HSE06. HSE06 relaxed those starts. To find two states that a downhill path joins, one charge's structure is then given the other charge and relaxed. Each method relaxed both states at those spins, and followed each along the line through the minima, with closed shells kept unpolarised. Lower electronic states were searched for at both minima's structures, and not at the other points. The points take a looser SCF tolerance than the default, which moved a test's energy by under 0.2 meV. Where the carrier leaves its orbital on the defect, the difference of the two curves is extended as a straight line. Levels have Kumagai and Oba's correction (Phys. Rev. B 89, 195205), and count from that method's own band edges. The ions beyond the cell are added, as a second vibration that a point charge displaces, to the relaxation energies, Huang–Rhys factors, light, barriers and cross-sections. Cross-sections follow Alkauskas, Yan and Van de Walle (Phys. Rev. B 90, 075202), on each method's anharmonic curves. All take HSE06's electron–phonon coupling with the bands within 26 meV of the edge, uncorrected for the cell's charge, and a point charge's Sommerfeld factor at HSE06's harmonic mean mass. That analysis is by our own code. There is no spin–orbit coupling, dispersion term, vibrational entropy or narrowing of the gap by vibrations.", "lab_check": {"result": "This kind missed most of the marks that were set before it was compared with measurements. Only its levels passed. The figures are HSE06's, mostly for Si, Ge and GaN, and no gate oxide or silicon nitride was checked.", "levels": "Passed in HSE06 and DD-r²SCAN, and missed in the other two. 55 of 57 were found, and missed by 0.13 eV on average (10% of the gap), and by up to 0.67. DD-r²SCAN's missed by 0.13, HISS's by 0.18 and r²SCAN's by 0.28. Differences within a host missed by 0.14 eV, which is 90% of their mean size, though those over 0.2 eV had the right sign in 93% of pairs. The only three in oxides (Ga₂O₃ and ZnO) were all about 0.4 eV too shallow (34 to 71% of their depth). HSE06's gaps of GaN and AlN are 8% too narrow, and the other hybrids' 5 to 16% too wide. Oxides' gaps may be further off.", "relaxation_energies": "Missed. 20 were too large by 0.17 eV on average (53% of the measured mean), as an offset and not a factor, and the other hybrids' were larger still. In GaN about 0.07 eV of that comes from how the measured ones are defined. Changes within a host were good to 28%, and those over 0.1 eV had the right sign in 96% of pairs. Ten phonon energies were 37% too low, largely as they leave out the ions beyond the cell.", "light": "Missed. All 16 energies were too low, by 0.45 eV on average (17%; DD-r²SCAN's missed by 12% and HISS's by 11%) and by up to 1.3 in ZnO, though changes over 0.2 eV within a host all had the right sign. Ten widths in GaN were within 11% on average, but their order was unreliable.", "cross_sections": "Missed badly. 30 of 44 got a value. The 16 that release under three times their relaxation energy were off by a median factor of 10, and by up to 10⁵. The other 14 were off by a median factor of about 6,000, and by up to 10¹⁰ or more, nearly all too low, as were all 7 at attractive centres.", "barriers": "Missed. The cross-sections' own had a value for only 11, which missed by 0.02 eV on average, or as much as their size. Of the 16 classical barriers on the curves, 8 were under 0.1 eV, and the rest were 0.12 to 2.3 eV. So a high barrier or a small cross-section here doesn't show that the real capture is slow."}, "known_error": "A random sample, of 69 levels of 25 defects, was repeated in HSE06 in a cell about twice as large, at one k-point. In gaps over 2 eV the levels moved by 0.3% of the gap on average, the relaxation energies by 1.5% of their mean and the barriers by 5% of theirs. In narrower gaps those were 1.3%, 7% and 27%, the last mostly in a few cases. Cross-sections typically moved under twofold, but at worst by over 10⁵ (in Ge). By the later, fuller set of those repeats, about one in nine distances between the minima, and one in seven Huang–Rhys factors, moved by 10% or more. Searching 26 crossings in all coordinates changed their barriers by about 20% of their mean, and lowered 5 by over 0.1 eV. In a small cell, VASP's HSE06 repeated 172 sums of the two relaxation energies to 0.3% of their mean in the wider gaps, and to 0.5% in the narrower. In one more it ended in another electronic state, and was 55% higher. A barrier that rests on an extended curve is rough. Searching 47 defects again, with three times the random moves, found a state that was over 0.1 eV lower at 5 of their 154 stable charges (3%), all in oxides.", "definitions": "Q is the mass-weighted distance along the straight line from the higher charge's minimum (x = 0) to the lower's (x = 1). A charge's relaxation energy is its energy at the other's structure above its own minimum. Its phonon energy is from the cell's curvature along Q about that minimum, and its Huang–Rhys factor counts the phonons in its relaxation. A barrier on the curves is the least classical energy at which the two states meet, with the carrier at its band's edge. Tunnelling or a crossing off the line can make a real activation energy far lower, and a repulsive centre's field adds to it. Marcus's is (released − λ)²/4λ, for the mean relaxation energy λ, where the two are within twofold. A capture is inverted if it releases more than the final charge's relaxation energy. Light's energies are vertical ones, between the level and that band's edge. They're given where they lie in the gap and both charges keep the carrier on the defect, and don't show that it glows. A width is at half height, for a Gaussian. It takes one vibration along the line for all those in the cell, and so is narrower than they would give wherever soft and stiff ones both take part. A cross-section is for direct capture by many phonons alone, into one final structure, and is the coefficient over √(3kT/m), with the density-of-states mass. It leaves out capture through excited or hydrogen-like states, other vibrations, Auger capture and light, so a real one can be far larger. The carrier is taken to be in its band, though many oxides trap holes by themselves. A host's atom between the sites, with an empty site beside it, has sometimes just swung aside by about 1 Å, with its bonds whole. A small v is a vacancy.", "band_gap_eV": {"HSE06": 3.14, "DD-r²SCAN": 3.5, "HISS": 3.68, "r²SCAN": 2.61}, "level_above_valence_band_eV": {"HSE06": 1.03, "DD-r²SCAN": 1.13, "HISS": 1.16, "r²SCAN": 0.76}, "distance_between_the_minima_u½Å": {"HSE06": 0.69, "DD-r²SCAN": 0.67, "HISS": 0.71, "r²SCAN": 0.66}, "longest_move_of_an_atom_Å": {"HSE06": 0.05, "DD-r²SCAN": 0.05, "HISS": 0.05, "r²SCAN": 0.05}, "part_of_each_relaxation_energy_from_ions_beyond_the_cell_eV": 0.09, "states": [{"charge": 2, "net_spin_μB": 0, "structure_in_HSE06": "One W lies on a 4-fold site of Si, with 4 C at 1.95 to 1.96 Å.", "relaxation_energy_eV": {"HSE06": 0.34, "DD-r²SCAN": 0.34, "HISS": 0.38, "r²SCAN": 0.31}, "phonon_energy_meV": {"HSE06": 66, "DD-r²SCAN": 69, "HISS": 70, "r²SCAN": 66}, "Huang_Rhys_factor": {"HSE06": 4.5, "DD-r²SCAN": 4.4, "HISS": 4.8, "r²SCAN": 4.1}}, {"charge": 1, "net_spin_μB": 1, "structure_in_HSE06": "One W lies on a 4-fold site of Si, with 4 C at 1.98 to 2.01 Å.", "relaxation_energy_eV": {"HSE06": 0.33, "DD-r²SCAN": 0.34, "HISS": 0.37, "r²SCAN": 0.3}, "phonon_energy_meV": {"HSE06": 65, "DD-r²SCAN": 68, "HISS": 69, "r²SCAN": 65}, "Huang_Rhys_factor": {"HSE06": 4.5, "DD-r²SCAN": 4.4, "HISS": 4.8, "r²SCAN": 4.1}}], "electron_capture": {"reaction": "W_Si(+2) + e⁻ → W_Si(+1)", "centre": "attractive", "energy_released_eV": {"HSE06": 2.11, "DD-r²SCAN": 2.37, "HISS": 2.52, "r²SCAN": 1.85}, "barrier_rests_on_an_extended_curve_in": "HSE06, DD-r²SCAN, HISS and r²SCAN", "barrier_on_the_curves_eV": {"HSE06": "over 2.5", "DD-r²SCAN": "over 2.5", "HISS": "over 2.5"}, "Marcus's_barrier_eV": {"HSE06": 2.36, "DD-r²SCAN": "over 2.5", "HISS": "over 2.5", "r²SCAN": 1.95}, "emitted_light_eV": {"HSE06": 1.78, "DD-r²SCAN": 2.03, "HISS": 2.15, "r²SCAN": 1.55}, "its_width_at_0_K_eV": {"HSE06": 0.38, "DD-r²SCAN": 0.39, "HISS": 0.41, "r²SCAN": 0.37}, "absorbed_light_that_frees_the_carrier_eV": {"HSE06": 2.44, "DD-r²SCAN": 2.71, "HISS": 2.9, "r²SCAN": 2.16}, "doubts_on_the_cross_section": "In HSE06 the capture releases over three times its relaxation energy, where one vibration gives far too little, and other routes usually take over. An attractive centre often captures much faster through its hydrogen-like states.", "direct_multiphonon_cross_section_at_300_K_cm²": {"HSE06": 1.7e-24, "DD-r²SCAN": "under 1e-24", "HISS": "under 1e-24", "r²SCAN": 8.5e-23}, "in_HSE06": {"coupling_eV_per_u½Å": 0.033, "coupling_taken_at": "W_Si(+1)", "Sommerfeld_factor_at_300_K": 19.0, "coefficient_at_300_K_cm³_per_s": 3.3e-17, "cross_section_cm²": {"150 K": 1.6e-24, "450 K": 4.3e-24}, "its_activation_energy_near_300_K_eV": 0.03}}, "hole_capture": {"reaction": "W_Si(+1) + h⁺ → W_Si(+2)", "centre": "repulsive", "energy_released_eV": {"HSE06": 1.03, "DD-r²SCAN": 1.13, "HISS": 1.16, "r²SCAN": 0.76}, "Marcus's_barrier_eV": {"HSE06": 0.37, "DD-r²SCAN": 0.46, "HISS": 0.41, "r²SCAN": 0.17}, "emitted_light_eV": {"HSE06": 0.7, "DD-r²SCAN": 0.79, "HISS": 0.78, "r²SCAN": 0.45}, "its_width_at_0_K_eV": {"HSE06": 0.39, "DD-r²SCAN": 0.39, "HISS": 0.41}, "absorbed_light_that_frees_the_carrier_eV": {"HSE06": 1.36, "DD-r²SCAN": 1.47, "HISS": 1.53, "r²SCAN": 1.06}, "doubts_on_the_cross_section": "In HSE06 the capture releases over three times its relaxation energy, where one vibration gives far too little, and other routes usually take over.", "direct_multiphonon_cross_section_at_300_K_cm²": {"HSE06": 1.4e-21, "DD-r²SCAN": 4.8e-22, "HISS": 7.9e-22, "r²SCAN": 1.7e-20}, "its_range_among_the_hybrids_in_decades": 0.5, "in_HSE06": {"coupling_eV_per_u½Å": 0.0053, "coupling_taken_at": "W_Si(+2)", "Sommerfeld_factor_at_300_K": 0.0028, "coefficient_at_300_K_cm³_per_s": 1.3e-14, "cross_section_cm²": {"150 K": 1.9e-22, "450 K": 5.2e-21}, "its_activation_energy_near_300_K_eV": 0.08}}, "agreement_between_methods": {"the_level_lies": {"in the gap's lower half": "HSE06, DD-r²SCAN, HISS and r²SCAN"}, "the_lower_barrier_on_the_curves_is": {"the hole's": "HSE06, DD-r²SCAN, HISS and r²SCAN"}, "the_electron's_capture_is": {"inverted": "HSE06, DD-r²SCAN, HISS and r²SCAN"}, "the_hole's_capture_is": {"inverted": "HSE06, DD-r²SCAN, HISS and r²SCAN"}, "range_of_λ_among_the_hybrids_as_percent_of_its_mean": 12}, "atoms_in_HSE06": {"orbital_that_takes_the_carrier": "By Löwdin's projections at x = 0.5 and one k-point, which can make like atoms differ, it has 64% on W1 (mostly d), and 3% on the half of the atoms that is furthest from the defect.", "bonds_and_near_distances_that_change_most_Å_from_+2_to_+1": ["C4–W1 1.956 → 2.010", "C2–W1 1.951 → 1.994", "Si3–C4 1.937 → 1.894", "Si1–C2 1.931 → 1.889", "Si2–C3 1.920 → 1.882", "C3–W1 1.951 → 1.988"], "columns": "atom | place at x = 0, in Å from the defect's middle | move to x = 1, in Å | moments at x = 0 and 1, in μB | Bader charges likewise", "nearest_atoms": ["W1 | 0.00 0.00 0.00 | -0.01 0.01 -0.02 | 0.00 0.69 | 2.05 1.87", "C1 | 0.00 1.86 -0.59 | 0.01 0.05 0.01 | 0.00 0.02 | -2.36 -2.45", "C2 | 1.61 -0.93 -0.59 | 0.02 -0.03 -0.03 | 0.00 0.03 | -2.36 -2.46", "C3 | -1.61 -0.93 -0.59 | -0.02 -0.04 -0.02 | 0.00 0.02 | -2.36 -2.46", "C4 | 0.00 0.00 1.96 | -0.01 0.03 0.03 | 0.00 0.02 | -2.35 -2.46", "Si1 | 1.56 -0.90 -2.52 | 0.01 -0.01 0.01 | 0.00 0.02 | 2.85 2.86", "Si2 | -1.55 -2.73 0.07 | -0.01 0.00 0.00 | 0.00 0.02 | 2.86 2.86", "Si3 | -1.58 0.92 2.59 | 0.01 -0.01 0.01 | 0.00 0.02 | 2.84 2.85"]}, "curves_in_HSE06": {"columns": "x | Q in u½Å | the cell's energy in eV above its own minimum, of W_Si(+2) | of W_Si(+1). Brackets mark a point that the curve leaves out, as one charge's electrons are changing their state there or before it, and a dash one that wasn't obtained.", "points": ["-3.14 | -2.18 | 2.606 | –", "-2.32 | -1.61 | 1.405 | –", "-1.53 | -1.06 | 0.605 | –", "-0.75 | -0.52 | 0.142 | (0.662)", "0.00 | 0.00 | 0.000 | 0.241", "0.25 | 0.17 | 0.016 | 0.136", "0.50 | 0.35 | 0.062 | 0.060", "0.75 | 0.52 | 0.140 | 0.015", "1.00 | 0.69 | 0.248 | 0.000", "1.76 | 1.22 | 0.761 | 0.140", "2.57 | 1.79 | 1.608 | 0.600", "3.41 | 2.36 | 2.781 | 1.400", "4.28 | 2.97 | 4.336 | 2.600"]}, "host_crystal": {"primitive_cell_Å": ["3.0779 0.0000 0.0000", "-1.5390 2.6655 0.0000", "0.0000 0.0000 10.0772"], "supercell_matrix": [[0, 4, 0], [2, -1, -1], [-5, -2, 0]], "nearest_image_Å": 12.3, "means_over_directions_in_r²SCAN": {"optical_permittivity": 6.64, "static_permittivity": 10.0, "mean_longitudinal_optical_phonon_meV": 121}, "masses_of_one_band_and_valley_in_HSE06": {"electron": {"density_of_states": 0.35, "harmonic_mean": 0.34}, "hole": {"density_of_states": 1.6, "harmonic_mean": 0.68}}}, "run_times": ["HSE06 relaxation and search for lower electronic states in our DFT code, 3 runs (160 atoms): 21 to 54 s each on one H200.", "HSE06 in our DFT code: both charges' relaxations, the points of both curves, and the searches for lower electronic states (160 atoms): 194 s on one H200.", "HSE06 relaxation of the perfect supercell, and band edges in the primitive cell, in our DFT code (160 atoms): 12 s on one H200.", "HSE06 electron–phonon couplings with the band edges in our DFT code (160 atoms): 137 s on one H200.", "DD-r²SCAN in our DFT code: both charges' relaxations, the points of both curves, and the searches for lower electronic states (160 atoms): 266 s on one H200.", "DD-r²SCAN relaxation of the perfect supercell, and band edges in the primitive cell, in our DFT code (160 atoms): 15 s on one H100.", "HISS in our DFT code: both charges' relaxations, the points of both curves, and the searches for lower electronic states (160 atoms): 241 s on one H200.", "HISS relaxation of the perfect supercell, and band edges in the primitive cell, in our DFT code (160 atoms): 33 s on one H200.", "r²SCAN in our DFT code: both charges' relaxations, the points of both curves, and the searches for lower electronic states (160 atoms): 795 s on 32 vCPUs (AMD EPYC).", "r²SCAN relaxation of the perfect supercell, and band edges in the primitive cell, in our DFT code (160 atoms): 17 s on 32 vCPUs (AMD EPYC)."]}